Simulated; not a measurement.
{"formula": "CuAg12Au5", "space_group": "C2/m", "property": "Bader charges", "method": {"name": "r²SCAN, with Bader's analysis of the density", "program": "our DFT code", "known_error": "In our tests on over 100 crystals, our DFT code's and VASP's mean charges of an element differed by 0.01 e in the median, and by about 0.3 e at most, in perchlorates, where our DFT code's match a calculation with all the electrons."}, "notes": ["Sites are numbered by element in the order of the structure's list, and are given only where an element's atoms differ by 0.05 e or more.", "A Bader charge is not an oxidation state: in a salt it's usually smaller, and in an alloy it also counts how the atoms share the space.", "Our own script averages the atoms' charges, and gives any maximum of the density on a bond between two like atoms of a non-metal or metalloid to those atoms.", "Electrons between the atoms, as in an electride, count as an atom's unless the density has a maximum there.", "The values leave out spin–orbit coupling."], "structure": {"cell": {"a": 14.915, "b": 8.662, "c": 5.012, "beta": 108.63}, "sites": [["Cu", "2a", 0, 0, 0], ["Ag", "4g", 0, 0.3279, 0], ["Ag", "4h", 0, 0.1637, 0.5], ["Ag", "8j", 0.1645, 0.1647, 0.3332], ["Ag", "8j", 0.1673, 0.3334, 0.8337], ["Au", "2d", 0, 0.5, 0.5], ["Au", "4i", 0.1615, 0, 0.8393], ["Au", "4i", 0.3328, 0, 0.6683]], "relaxed_in": "r²SCAN", "starting_structure": "a calculated one from the Alexandria database"}, "values": {"mean_charges_e": {"Cu": 0.2, "Ag": 0.12, "Au": -0.32}, "charges_of_unlike_sites_e": {"Ag1": 0.11, "Ag2": 0.08, "Ag3": 0.11, "Ag4": 0.15, "Au1": -0.29, "Au2": -0.35, "Au3": -0.3}, "mean_basin_volumes_Å3": {"Cu": 13.3, "Ag": 16.3, "Au": 19.5}}, "ground_state": {"method": "r²SCAN", "program": "our DFT code", "energy_above_hull_meV_per_atom": 24, "magnetic_order": "none"}, "run_times": {"this_property": ["Our DFT code, r²SCAN single point with Bader charges (18 atoms, 704 k-points): 1.9 min on 16 vCPUs (Intel Xeon)."]}}